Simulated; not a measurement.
{"formula": "SrSnSe2", "space_group": "P2_1/m", "property": "electric field gradients and quadrupole couplings", "method": {"name": "r²SCAN+rVV10", "program": "dft", "known_error": "In our tests on 74 crystals, 83 quadrupole couplings of various elements lay typically 10% from the measured ones, and within 25% four times in five, though small ones can be far off."}, "notes": ["The gradients are for atoms at rest. Vzz is the tensor's principal value of largest size. A coupling is the size of eQVzz/h, for the isotope's tabulated quadrupole moment Q (Stone, IAEA, INDC(NDS)-0833, 2021). A site's number counts its element's sites in the structure's order.", "Spin–orbit coupling is left out, which can move the gradients at and beside Sn. In our tests it moved some heavy elements' by next to nothing, and Bi's in Bi₂Se₃ by over half."], "caution": "The crystal's structure or ground state is in some doubt; see the notes after the results.", "structure": {"cell": {"a": 4.396, "b": 4.315, "c": 12.319, "beta": 90.78}, "sites": [["Sr", "2e", 0.2524, 0.25, 0.1286], ["Sn", "2e", 0.2283, 0.25, 0.6245], ["Se", "2e", 0.1962, 0.25, 0.3778], ["Se", "2e", 0.246, 0.25, 0.8729]], "relaxed_in": "r²SCAN+rVV10", "starting_structure": "a calculated one from the Open Quantum Materials Database"}, "values": {"sites": {"Sr": {"Vzz_1e21_V_per_m2": 1.83, "asymmetry": 0.44, "Vzz_axis": "at 81° to its shortest bond (to Se)", "isotope": "87Sr", "quadrupole_coupling_size_MHz": 13.5, "highest_NQR_line_MHz": 2.21}, "Sn": {"Vzz_1e21_V_per_m2": 6.62, "asymmetry": 0.38}, "Se1": {"Vzz_1e21_V_per_m2": -11.7, "asymmetry": 0.43}, "Se2": {"Vzz_1e21_V_per_m2": 9.55, "asymmetry": 0.13}}}, "ground_state": {"method": "r²SCAN+rVV10", "program": "dft", "energy_above_hull_meV_per_atom": 41, "magnetic_order": "none"}, "notes_on_the_results": {"notes": ["The remaining notes are on the crystal's structure and ground state.", "Another structure of this formula, one from Alexandria in space group Cm, lies 23 meV per atom below the crystal.", "At its size, the gap in r²SCAN+rVV10 is typically 20 to 40% too narrow, by our tests, and can be under half the real one."]}, "run_times": {"this_property": ["r²SCAN+rVV10 single point with electric field gradients (8 atoms, 168 k-points): 27 s on 4 vCPUs (Intel Xeon)."]}}